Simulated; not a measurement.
{"formula": "AuAlS2", "space_group": "C2/c", "property": "relaxed structure and formation energy", "method": {"name": "r²SCAN", "program": "our DFT code", "known_error": "On compounds other than oxides and halides in our tests, it missed measured formation enthalpies by 0.06 eV per atom and volumes by 1.6% on average. Its competing phases and elements may have used any of our builds. Put on one zero, their energies agreed within 0.13 meV per atom in nine of ten, but about one magnetic run in fifty ended in another state."}, "notes": ["A learned potential took the relaxation's first steps, and DFT finished it. No distortion of lower symmetry was looked for, except any that an order of spins or orbitals brings, so the crystal may be unstable against one.", "The values with spin–orbit coupling rest on a further run, with no atom moved. All the others leave it out. In our tests on six compounds, our DFT code and VASP differed by 0.01 eV per atom on average in the coupling's effect on the formation energy.", "The hull is built from a list of measured and predicted phases of these elements, in the same method. Most of those were relaxed by a learned potential and then loosely by DFT, which in a few left the potential's cell as it was.", "In our tests the cohesive energies of 22 transition metals missed by 0.4 eV per atom on average, and a compound carries its elements' errors in proportion.", "The formation energy is relative to fcc Au, fcc Al and orthorhombic S₈.", "The gap in r²SCAN is typically 20 to 30% too narrow, by our tests.", "With spin–orbit coupling a gap in r²SCAN is usually too narrow, so it needn't be nearer the real one than the gap without."], "structure": {"cell": {"a": 14.511, "b": 3.555, "c": 6.156, "beta": 107.24}, "sites": [["Au", "4a", 0, 0, 0], ["Al", "4c", 0.25, 0.25, 0], ["S", "8f", 0.1575, 0.2267, 0.6057]], "relaxed_in": "r²SCAN", "before_relaxation": {"source": "a calculated one from the Alexandria database", "space_group": "C2/c", "cell": {"a": 14.605, "b": 3.581, "c": 6.206, "beta": 107.16}, "sites": [["Au", "4a", 0, 0, 0], ["Al", "4c", 0.25, 0.25, 0], ["S", "8f", 0.158, 0.2259, 0.6068]]}}, "values": {"formation_energy_eV_per_atom": -0.82, "energy_above_hull_meV_per_atom": 37, "cohesive_energy_eV_per_atom": 4.05, "band_gap_eV": 1.12, "gap_is_direct": false, "least_direct_gap_eV": 1.59, "density_g_per_cm3": 6.31, "volume_Å3_per_atom": 18.96, "magnetic_order": "none", "formation_energy_with_spin_orbit_eV_per_atom": -0.81, "band_gap_with_spin_orbit_eV": 0.98, "least_direct_gap_with_spin_orbit_eV": 1.44, "dimensions_of_bonding": 3, "is_polar": false, "nearest_neighbours_Å": {"Au–S": 2.33, "Al–S": 2.37}, "neighbours": {"Au": "2 S at 2.33 Å (180° apart)", "Al": "6 S (2 at 2.37, 2 at 2.40 and 2 at 2.49 Å) [AlS₆ octahedron, angles 84 to 96°]", "S": "1 Au at 2.33 Å and 3 Al (1 at 2.37, 1 at 2.40 and 1 at 2.49 Å)"}, "shortest_distances_of_other_pairs_Å": {"Au–Au": 3.08, "Al–Al": 3.55, "Au–Al": 3.74}, "lowest_mixture_of_other_formulas": [{"formula": "Al2S3", "space_group": "I4_1/amd", "share_of_atoms": 0.625, "formation_energy_eV_per_atom": -1.244, "structure_is_from": "the Materials Project"}, {"formula": "Au2S", "space_group": "Pn-3m", "share_of_atoms": 0.375, "formation_energy_eV_per_atom": -0.112, "structure_is_from": "the Materials Project"}], "energy_above_that_mixture_meV_per_atom": -1}, "notes_on_the_results": {"notes": ["Through its 6 S, Al shares edges with 6 Al. That count leaves out Au.", "The crystal lies 37 meV per atom above another structure of this formula, one from OQMD in space group R-3m. That structure has a formation energy of −0.858 eV per atom and 19.4 Å³ per atom, and is listed with 4 atoms in its primitive cell. On its own mesh of k-points, that structure's gap is 2.2 eV in r²SCAN.", "No moments survive from a start with parallel spins.", "The band gap is indirect, from the zone-boundary point k = (0.5, 0.5, 0) to the zone-boundary point k = (1, 0, 0). The least direct gap lies at the zone-boundary point k = (1, 0, 0). Here k is in the reciprocal axes of the conventional cell."]}, "run_times": {"relaxation_and_ground_state": ["The learned potential PET-MAD, first guess at the structure, which DFT may not use (8 atoms): 14 s on 4 vCPUs (AMD EPYC).", "Our DFT code, r²SCAN single point, 3 runs (8 atoms): from 6 s (48 k-points) to 14 s (288 k-points) on 4 vCPUs (Intel Xeon), summing to 31 s.", "Our DFT code, r²SCAN relaxation (8 atoms, 64 k-points, 5 steps): 11 s on 4 vCPUs (Intel Xeon).", "Our DFT code, r²SCAN single point with band energies, 3 runs (8 atoms, 64 k-points): from 8 s (bands at 15 k-points) to 18 s (bands at 146 k-points) on 4 vCPUs (Intel Xeon), summing to 36 s.", "Our DFT code, r²SCAN+SOC single point with band energies (8 atoms, 48 k-points, bands at 11 k-points): 13 s on 4 vCPUs (Intel Xeon).", "Our DFT code, r²SCAN+SOC single point with band energies (8 atoms, 48 k-points, with a search for the band edges over many further k-points): 6 s on 16 vCPUs (AMD EPYC).", "Together these used 8.6 vCPU-minutes."]}}